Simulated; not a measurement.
{"formula": "C24H42As2Br2Pd", "space_group": "P-1", "property": "spin–orbit splittings at the band edges", "method": {"name": "r²SCAN with spin–orbit coupling", "program": "dft", "known_error": "In our tests on 11 semiconductors with no atom heavier than tellurium, r²SCAN's split-off energies were typically 5% under the measured ones (in Carrier and Wei, arXiv:cond-mat/0403409), while its gaps are usually too narrow, and its spin splittings have had only one test against measurement (Sakano et al., arXiv:1205.3005)."}, "notes": ["The bands, and so the gap, were made self-consistent with spin–orbit coupling, with no atom moved.", "The crystal has an inversion, which with time reversal keeps every level twofold, so no band's spins are split.", "Coordinates of k are in the reciprocal axes of the conventional cell.", "The remaining notes are on the crystal's structure and ground state.", "In a crystal of molecules, the gap in r²SCAN+rVV10 was typically 35 to 45% narrower than by G₀W₀ in our tests."], "values": {"r²SCAN_gap_without_the_coupling_eV": 2.27, "r²SCAN_gap_with_the_coupling_eV": 2.22, "valence_top_at": "zone-boundary point k = (0.5, 0.5, −0.5)", "conduction_bottom_at": "Γ", "valence_spin_splitting_meV": 0, "valence_spin_splitting_coefficient_α_eV_Å": 0, "conduction_spin_splitting_meV": 0, "conduction_spin_splitting_coefficient_α_eV_Å": 0}, "structure": {"cell": {"a": 8.825, "b": 9.1, "c": 9.295, "alpha": 110.09, "beta": 103.93, "gamma": 95.47}, "sites": [["Pd", "1a", 0, 0, 0], ["C", "2i", 0.0864, 0.7472, 0.6178], ["C", "2i", 0.1343, 0.1938, 0.7364], ["C", "2i", 0.1622, 0.4667, 0.1507], ["C", "2i", 0.2491, 0.8422, 0.6547], ["C", "2i", 0.2498, 0.4701, 0.7857], ["C", "2i", 0.2597, 0.3159, 0.7361], ["C", "2i", 0.2831, 0.3781, 0.2061], ["C", "2i", 0.3233, 0.8328, 0.5434], ["C", "2i", 0.3269, 0.9509, 0.825], ["C", "2i", 0.3247, 0.3822, 0.3554], ["C", "2i", 0.3567, 0.2829, 0.0849], ["C", "2i", 0.3944, 0.2581, 0.676], ["As", "2i", 0.1985, 0.1084, 0.9066], ["H", "2i", -0.0019, 0.824, 0.6337], ["H", "2i", 0.045, 0.6594, 0.4953], ["H", "2i", 0.0271, 0.2393, 0.7523], ["H", "2i", 0.0638, 0.3856, 0.0479], ["H", "2i", 0.0849, 0.6857, 0.7002], ["H", "2i", 0.101, 0.0878, 0.6253], ["H", "2i", 0.1118, 0.5275, 0.246], ["H", "2i", 0.1531, 0.512, 0.8306], ["H", "2i", 0.2145, 0.5556, 0.1125], ["H", "2i", 0.2697, 0.7541, 0.4193], ["H", "2i", 0.2722, 0.451, 0.4447], ["H", "2i", 0.3382, 0.558, 0.7807], ["H", "2i", 0.3491, 0.1634, 0.5566], ["H", "2i", 0.3346, 0.8863, 0.9056], ["H", "2i", 0.4132, 0.3174, 0.3923], ["H", "2i", 0.4406, 0.9042, 0.5741], ["H", "2i", 0.4096, 0.3554, 0.03], ["H", "2i", 0.4456, 0.0138, 0.8421], ["H", "2i", 0.4458, 0.226, 0.1372], ["H", "2i", 0.466, 0.2067, 0.7532], ["H", "2i", 0.473, 0.3549, 0.6707], ["Br", "2i", 0.2136, 0.9205, 0.1636]], "relaxed_in": "r²SCAN+rVV10", "starting_structure": "a measured one from the Crystallography Open Database"}, "ground_state": {"method": "r²SCAN+rVV10", "program": "dft", "energy_above_hull_meV_per_atom": 127, "magnetic_order": "none"}, "notes_on_the_results": {"notes": ["Without the coupling, neither edge is a threefold level that lies clear of the other bands, so no split-off energy is given.", "The remaining notes are on the crystal's structure and ground state.", "Its volume ends 7% smaller than in the measured structure from which it began. The calculation leaves out thermal and zero-point expansion."]}, "run_times": {"this_property": ["r²SCAN single point, 2 runs (71 atoms): 16 s (18 k-points) and 19 s (64 k-points) on 16 vCPUs.", "r²SCAN single point with band energies, 2 runs (71 atoms, 18 k-points): 17 s (bands at 29 k-points) and 23 s (bands at 76 k-points) on 16 vCPUs (AMD EPYC).", "r²SCAN+SOC single point with band energies (71 atoms, 18 k-points, with a search for the band edges over many further k-points): 27 s on 16 vCPUs (AMD EPYC).", "Together these used 27 vCPU-minutes."]}}